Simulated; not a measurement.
{"formula": "SrPdBi", "space_group": "P-6m2", "property": "plasma frequency and Fermi velocity", "method": {"name": "r²SCAN+rVV10", "program": "The DFT code and BoltzTraP2 26.3.1", "known_error": "In our tests on 28 metals, its plasma frequencies missed the measured ones by 13% in the median and were mostly too high, most of all in the magnets Fe and FeSn, at 1.7 and 2.6 times the measured."}, "notes": ["BoltzTraP2 interpolated the bands from 216 irreducible k-points. The sums over the Fermi surface are at 300 K, without spin–orbit coupling. The plasma frequency is Drude's, unscreened. All electrons are taken to have one mean free path λ, which isn't calculated. Correlations that make electrons heavier are left out."], "caution": "The crystal's structure or ground state is in some doubt; see the notes after the results.", "values": {"plasma_frequency_eV": 4.56, "rms_fermi_velocity_1e5_m_per_s": 7.01, "resistivity_times_mean_free_path_1e-16_ohm_m2": 17.1, "lowest_plasma_frequency_eV": 4.37, "highest_plasma_frequency_eV": 4.92, "resistivity_times_mean_free_path_along_best_axis_1e-16_ohm_m2": 13.3, "resistivity_times_mean_free_path_along_worst_axis_1e-16_ohm_m2": 20.0}, "structure": {"cell": {"a": 4.737, "c": 4.226}, "sites": [["Sr", "1a", 0, 0, 0], ["Pd", "1d", "1/3", "2/3", 0.5], ["Bi", "1f", "2/3", "1/3", 0.5]], "relaxed_in": "r²SCAN+rVV10", "starting_structure": "a calculated one from the Alexandria database"}, "ground_state": {"method": "r²SCAN+rVV10", "program": "dft", "energy_above_hull_meV_per_atom": 24, "magnetic_order": "none"}, "notes_on_the_results": {"notes": ["The plasma frequency is 4.37 eV in the ab plane and 4.92 along c, with a root mean square of 4.56. On their own k-mesh, these sums have 0.44 states per eV and atom at the Fermi level.", "The resistivity times λ is 20.0 × 10⁻¹⁶ Ω m² in the ab plane and 13.3 along c, with a harmonic mean of 17.1.", "The remaining notes are on the crystal's structure and ground state.", "The crystal lies 24 meV per atom above another structure of this formula, one built by analogy with a form of CaPdBi, in space group Pnma."]}, "run_times": {"this_property": ["r²SCAN+rVV10 single point with band energies, 3 runs (3 atoms, 9×9×9 k-mesh): from 15 s (bands at 84 k-points) to 20 s (bands at 320 k-points) on 4 vCPUs (Intel Xeon), summing to 51 s.", "BoltzTraP2, band interpolation and Boltzmann transport, 2 runs (3 atoms, 3 bands): 10 s (84 irreducible k-points) and 10 s (216 irreducible k-points) on 4 vCPUs (AMD EPYC).", "Together these used 4.7 vCPU-minutes."]}}